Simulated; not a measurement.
{"formula": "C8H12O2S", "space_group": "P2_1", "property": "relaxed structure and formation energy", "method": {"name": "r²SCAN+rVV10", "program": "dft", "known_error": "On molecular and organic crystals with hydrogen in our tests, none with a Hubbard U, it put 14 formation energies 0.1 eV per atom below their measured enthalpies, and made volumes 5% too small, on average. Its competing phases and elements may have used any of our builds. Put on one zero, their energies agreed within 0.13 meV per atom in nine of ten, but about one magnetic run in fifty ended in another state."}, "notes": ["The hull is built from a list of measured and predicted phases of these elements, in the same method. Most of those were relaxed by a learned potential and then loosely by DFT, which in a few left the potential's cell as it was.", "The formation energy leaves out zero-point energy, which matters with so much hydrogen.", "The cohesive energy is relative to free atoms, and not to free molecules.", "An organic compound can lie far above the hull and still keep, since its bonds change only over high barriers.", "The groups are judged by their atoms' distances, and leave out bonds to metals.", "A label such as C1 counts that element's sites, in the structure's order.", "The formation energy is relative to graphite, H₂ molecules, O₂ molecules and orthorhombic S₈.", "Our list of phases has no other structure of this formula, so none was compared.", "In a crystal of molecules, the gap in r²SCAN+rVV10 was typically 35 to 45% narrower than by G₀W₀ in our tests."], "values": {"formation_energy_eV_per_atom": -0.203, "energy_above_hull_meV_per_atom": 187, "cohesive_energy_eV_per_atom": 4.49, "band_gap_eV": 4.67, "gap_is_direct": true, "least_direct_gap_eV": 4.67, "density_g_per_cm3": 1.43, "volume_Å3_per_atom": 8.67, "magnetic_order": "none", "covalent_groups_of_non_metals_per_formula_unit": {"C8H12O2S": 1}, "dimensions_of_bonding": 0, "is_polar": true, "nearest_neighbours_Å": {"C–H": 1.08, "C–C": 1.34, "O–S": 1.45}, "neighbours": {"C1, C2 and C8": "2 H at 1.09 Å (108 to 111° apart) and 2 C at 1.54 to 1.56 Å (C–C–C 94 to 103°)", "C3 and C7": "1 H at 1.09 Å and 3 C at 1.51 to 1.56 Å", "C4": "1 H at 1.08 Å and 2 C at 1.34 and 1.51 Å (C–C–C 107°)", "C5": "2 C at 1.34 and 1.52 Å (109° apart) and 1 S at 1.74 Å", "C6": "3 H at 1.09 Å and 1 S at 1.77 Å", "H1, H2, H3, H4, H5, H6, H7, H8, H9, H10, H11 and H12": "1 C at 1.08 to 1.09 Å", "O1 and O2": "1 S at 1.45 Å", "S": "2 O at 1.45 Å (118° apart) and 2 C at 1.74 and 1.77 Å"}, "lowest_mixture_of_other_formulas": [{"formula": "CH4", "space_group": "I-43m", "share_of_atoms": 0.435, "formation_energy_eV_per_atom": -0.258, "structure_is_from": "the Materials Project"}, {"formula": "H2O", "space_group": "R-3", "share_of_atoms": 0.261, "formation_energy_eV_per_atom": -1.067, "structure_is_from": "the Materials Project"}, {"formula": "C", "share_of_atoms": 0.261}, {"formula": "S", "share_of_atoms": 0.043}], "energy_above_that_mixture_meV_per_atom": 187}, "measured": ["Measured at 150 K: a = 6.101 Å, b = 8.826 Å, c = 7.894 Å and β = 98.54° (Blake et al., Journal of the Chemical Society, Perkin Transactions 1, 2000; COD 7203939). The relaxed volume is 5.1% smaller. In the measured cell, the relaxed fractional coordinates put every atom but H within 0.17 Å of its measured place, and every H within 0.29 Å. A measured place of H is often rough, above all where it was found with X-rays, which hardly see H and put it too near the atom that it is bonded to.", "Measured: volume 9.14 Å³/atom (150 K, diffraction)."], "structure": {"cell": {"a": 5.954, "b": 8.765, "c": 7.728, "beta": 98.34}, "sites": [["C", "2a", 0.0356, 0, 0.4214], ["C", "2a", 0.1552, 0.1277, 0.3302], ["C", "2a", 0.2194, 0.8713, 0.4494], ["C", "2a", 0.2388, 0.8151, 0.2679], ["C", "2a", 0.3442, 0.9254, 0.1901], ["C", "2a", 0.3358, 0.4357, 0.0347], ["C", "2a", 0.3924, 0.0578, 0.3164], ["C", "2a", 0.4355, 0.9691, 0.4895], ["H", "2a", -0.0033, 0.0366, 0.549], ["H", "2a", 0.0647, 0.1604, 0.2032], ["H", "2a", 0.1212, 0.4604, 0.6564], ["H", "2a", 0.1578, 0.7145, 0.2058], ["H", "2a", 0.1759, 0.23, 0.4116], ["H", "2a", 0.19, 0.7859, 0.5455], ["H", "2a", 0.2644, 0.3312, 0.9733], ["H", "2a", 0.2663, 0.5384, 0.9676], ["H", "2a", 0.3114, 0.4387, 0.1719], ["H", "2a", 0.4095, 0.4011, 0.497], ["H", "2a", 0.4331, 0.043, 0.6031], ["H", "2a", 0.4803, 0.6393, 0.7126], ["O", "2a", 0.2712, 0.0757, 0.8983], ["O", "2a", 0.2772, 0.7928, 0.8864], ["S", "2a", 0.3679, 0.9326, 0.9689]], "relaxed_in": "r²SCAN+rVV10", "before_relaxation": {"source": "a measured one from the Crystallography Open Database", "space_group": "P2_1", "cell": {"a": 6.101, "b": 8.826, "c": 7.894, "beta": 98.54}, "sites": [["C", "2a", 0.0473, 0, 0.4205], ["C", "2a", 0.1636, 0.1307, 0.3321], ["C", "2a", 0.2169, 0.8724, 0.4326], ["C", "2a", 0.2267, 0.8227, 0.2521], ["C", "2a", 0.329, 0.9423, 0.1791], ["C", "2a", 0.3566, 0.4536, 0.037], ["C", "2a", 0.3878, 0.0587, 0.3074], ["C", "2a", 0.4334, 0.969, 0.4708], ["H", "2a", 0.0176, 0.0309, 0.5355], ["H", "2a", 0.0763, 0.1592, 0.2207], ["H", "2a", 0.0938, 0.4696, 0.6499], ["H", "2a", 0.1746, 0.7302, 0.1993], ["H", "2a", 0.1857, 0.2215, 0.4063], ["H", "2a", 0.1992, 0.79, 0.5165], ["H", "2a", 0.289, 0.3667, 0.9716], ["H", "2a", 0.2955, 0.5477, 0.9836], ["H", "2a", 0.3246, 0.4481, 0.1549], ["H", "2a", 0.4303, 0.407, 0.5218], ["H", "2a", 0.4378, 0.0328, 0.5745], ["H", "2a", 0.4932, 0.6308, 0.7149], ["O", "2a", 0.2626, 0.0912, 0.8901], ["O", "2a", 0.2668, 0.8121, 0.8828], ["S", "2a", 0.3541, 0.9503, 0.9616]]}}, "notes_on_the_results": {"notes": ["DFT reaches this structure both by itself and after a learned potential has taken the relaxation's first steps. No distortion of lower symmetry was looked for, except any that an order of spins or orbitals brings, so the crystal may be unstable against one.", "Its volume ends 5% smaller than in the measured structure from which it began. The calculation leaves out thermal and zero-point expansion.", "The strongest bonds, judged by their lengths, form separate C₈H₁₂O₂S groups, and the shortest contact between those is H–H at 2.09 Å. Between atoms other than H it is C–O at 3.20 Å.", "No moments survive from a start with parallel spins.", "The band gap is direct, at a point near k = (0.4, 0, 0.26). The valence bands are as high at the zone-boundary point k = (0.5, 0, 0), to within 0.01 eV. Here k is in the reciprocal axes of the conventional cell."]}, "run_times": {"relaxation_and_ground_state": ["The learned potential PET-MAD, first guess at the structure, which DFT may not use (46 atoms): 25 s on 4 vCPUs (Intel Xeon).", "r²SCAN+rVV10 single point, 2 runs (46 atoms, 24 k-points, spin-polarised): 10 to 15 s each on 16 vCPUs (AMD EPYC).", "r²SCAN+rVV10 relaxation, 4 runs (46 atoms): from 9 s (24 k-points, 2 steps) to 28 s (24 k-points, 13 steps) on 16 vCPUs (AMD EPYC), summing to 77 s.", "r²SCAN+rVV10 single point with band energies, 3 runs (46 atoms, 24 k-points): from 10 s (bands at 36 k-points) to 16 s (bands at 82 k-points) on 16 vCPUs (AMD EPYC), summing to 36 s.", "Together these used 38 vCPU-minutes."]}}